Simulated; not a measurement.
{"formula": "PtAu4Zn5", "space_group": "P4/mmm", "property": "optical response and colour of a metal", "method": {"name": "r²SCAN", "program": "dft", "known_error": "In our tests on 21 metals, its reflectance near 633 nm missed the measured one by 4 percentage points in the median, but by 19 to 28 in copper, TiN and AuAl₂, and in an earlier test by 38 in VN."}, "notes": ["The spectrum is that of independent particles, without local fields or spin–orbit coupling. The free electrons' damping isn't calculated, but taken as 0.1 eV. The transitions between bands are smeared by 0.1 eV, and their lifetimes, which would smooth peaks and dips, are left out.", "A reflectance is a flat surface's at normal incidence, and the colour is that of its mirror reflection in daylight. They and ε are means over polarisations. The film is free-standing and has that mean ε, and the sunlight is AM1.5G. The sphere is far smaller than the wavelength, and a value for a range is a mean over photon energy. The dip is the lowest clear local minimum from 390 to 750 nm, and its place is only rough.", "r²SCAN puts the filled d bands of Au too high, so any transitions from them begin too low, in a true metal by some tenths of an eV.", "The lowest plasmon is taken as the first energy at which ε₁ rises through zero with an ε₂ under 2, or under 5 if that zero is sharp."], "structure": {"cell": {"a": 3.039, "c": 16.608}, "sites": [["Pt", "1a", 0, 0, 0], ["Au", "2g", 0, 0, 0.1956], ["Au", "2g", 0, 0, 0.3989], ["Zn", "1d", 0.5, 0.5, 0.5], ["Zn", "2h", 0.5, 0.5, 0.0925], ["Zn", "2h", 0.5, 0.5, 0.2968]], "relaxed_in": "r²SCAN", "starting_structure": "a calculated one from the Alexandria database"}, "values": {"unscreened_plasma_energy_of_free_electrons_eV": 8.29, "least_unscreened_plasma_energy_over_polarisations_eV": 7.94, "polarisation_of_plasmon_and_onset": "none, as they are those of the mean ε", "lowest_plasmon_eV": null, "interband_onset_eV": null, "reflectance_percent": {"450 nm": 57, "550 nm": 67, "633 nm": 82, "650 nm": 84}, "permittivity_at_633_nm": {"ε1": -15, "ε2": 6.5}, "dip_in_reflectance": {"wavelength_nm": 430, "reflectance_percent": 56}, "interband_ε2": {"0.5 eV": 77, "0.75 eV": 29, "1 eV": 18, "1.25 eV": 11, "1.5 eV": 6.5, "2 eV": 6.0, "3 eV": 10, "5 eV": 4.4}, "plasmonic_quality_−ε1/ε2_at_633_nm": 2.2, "colour_CIELAB": {"L*": 86, "a*": 6, "b*": 10, "C*": 11}, "sunlight_absorbed_by_an_opaque_piece_percent": 19, "daylight_through_a_10_nm_film_percent": 38, "width_of_hyperbolic_range_eV": 0.0, "absorption_of_a_small_sphere_in_water_um2_per_um3": {"400 to 700 nm": 21, "700 to 1350 nm": 1.3}, "mean_interband_ε2_from_800_to_2500_nm": 23}, "ground_state": {"method": "r²SCAN", "program": "dft", "energy_above_hull_meV_per_atom": 21, "magnetic_order": "none"}, "notes_on_the_results": {"notes": ["The free electrons' plasma energy is 8.29 eV (8.5 across c and 7.9 along c). The mean ε₁ first rises through zero at 6.82 eV, but with an ε₂ of 3.9 that is too damped to count as a plasmon. With such a loss a zero counts only if its width is under a fifth of its energy, and this one's width is more than that energy. The mean ε has no plasmon up to 23 eV.", "Up to 8 eV, the mean ε₂ of the transitions between bands has a local peak of 10 at 2.9 eV. It is already over 1 at 0.3 eV, the lowest energy that is looked at, so no onset is given.", "At 633 nm, depending on the polarisation, it reflects 80% across c and 85% along c, a contrast of 5 points.", "The absorption of a small sphere of it in water has no strong, clear peak between 0.5 and 5 eV, but rises to 95 μm² per μm³ by 5 eV. The sphere's plasmon needs ε₁ near −3.5 and a small ε₂.", "From 6.67 eV to 7.01 eV, ε₁ is negative for one polarisation and positive for another. But to count as hyperbolic it has to be larger in size than ε₂ in both, and no such range is 0.05 eV wide. Within that stretch it comes nearest at 6.75 eV, where ε is −0.08 + 4.0i across c and 0.07 + 3.6i along c."]}, "run_times": {"this_property": ["r²SCAN single point with independent-particle optics (10 atoms, 392 k-points, 132 bands, k·p interpolation between the k-points): 2.1 min on 4 vCPUs (AMD EPYC)."]}}